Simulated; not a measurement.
{"formula": "Na2Cu4S3", "space_group": "C2/m", "property": "point defect", "of": {"defect": "Er on Na's site", "site": ["Na", "4i", 0.1688, 0, 0.3423]}, "method": {"name": "r²SCAN supercell at one k-point, searched from several starting structures in PBEsol, corrected for its size, and set against HSE06's band edges, with the 4f electrons of Er held in the core, as many as Er³⁺ has", "program": "VASP 6.6.1, with our DFT code for the band edges and the permittivity, and pydefect 0.10.1 for the correction", "known_error": "This sort of defect wasn't checked systematically, but donors' levels deeper than 0.1 eV were 0.4 eV from measured ones on average, and anion vacancies' 0.6 eV; any level at which the 4f shell of Er gains or loses an electron is missing, and so is any charge that needs one; formation energies were 0.5 eV off for Schottky and Frenkel pairs, nearly all in halides, and a like calculation of neutral oxygen vacancies was 0.8 eV off."}, "notes": ["Only the nearest neighbours are listed, so longer bonds may be left out.", "The remaining notes are on the crystal's structure and ground state.", "r²SCAN puts Cu's and Ag's filled d levels too high, so such a compound's gap is typically 0.6 to 1.1 eV too narrow, and can close."], "caution": "Some of these results are doubtful; see the notes after them.", "values": {"host_band_gap_eV": 0.78, "stable_charges": [0], "further_charges_may_be_stable": true, "transition_levels": [], "formation_energy_with_fermi_level_at_valence_band_top_eV": {"0": 1.95}, "formation_energy_with_fermi_level_in_mid_gap_eV": null, "growth_for_these_energies": {"favours_the_defect": "most", "chemical_potentials_from_elements_at_0_K_eV": {"Er": -5.34, "Na": -1.77}, "in_equilibrium_with": ["the phases into which the crystal would decompose, in its place", "elemental Cu", "solid NaCu₅S₃ from our own calculations", "solid Na₃Cu₄S₄ from the Materials Project", "solid NaErS₂ from the Materials Project"]}}, "structure": {"cell": {"a": 15.959, "b": 3.798, "c": 10.198, "beta": 107.92}, "sites": [["Na", "4i", 0.1688, 0, 0.3423], ["Na", "4i", 0.3122, 0, 0.1573], ["Cu", "4i", 0.0896, 0, 0.0079], ["Cu", "4i", 0.0863, 0, 0.5869], ["Cu", "4i", 0.475, 0, 0.8676], ["Cu", "4i", 0.4843, 0, 0.6178], ["S", "4i", 0.0282, 0, 0.7722], ["S", "4i", 0.3355, 0, 0.8859], ["S", "4i", 0.3509, 0, 0.4554]], "relaxed_in": "r²SCAN", "starting_structure": "a measured one from the Crystallography Open Database"}, "ground_state": {"method": "r²SCAN", "program": "our DFT code", "energy_above_hull_meV_per_atom": 19, "magnetic_order": "none"}, "notes_on_the_results": {"notes": ["Charges from +2 to 0 were calculated, in a supercell of 54 atoms whose images lie 9.8 Å apart. There, at one mean-value k-point, away from Γ, VASP relaxed eleven defect structures with PBEsol, and then, with r²SCAN, the best at each charge that the defect held. A relaxation stops, often at its first step in the second functional, once it is predicted to gain under 4 meV more in the first or 8 meV in the second, and that gain is counted. One that runs out of steps may have up to 50 meV left. The size correction (after Kumagai and Oba) uses a static permittivity of 10.3 to 16.0 by axis, from our DFT code's perturbation theory with r²SCAN. That functional gives this crystal a direct gap of only 0.13 eV, so the permittivity is a rough one, from a coarse k-mesh that avoids the points of high symmetry. Of two sites it is on the one that is lowest at a charge of +2, by 0.65 eV in PBEsol. Its other charges were started only there, and on another site its levels may differ.", "Aligned by the mean electrostatic potential, HSE06's valence-band top lies 0.61 eV below r²SCAN's, and its conduction-band bottom 0.03 eV above r²SCAN's, whose gap is 0.14 eV with the supercell's settings. Unless it is said below, a deep level stays put while those edges move, so its depth changes by that edge's shift.", "At a charge of +2, it has 6 S at 2.71 to 2.86 Å, 6 Cu at 3.11 to 3.26 Å and 1 Na at 3.57 Å, where Na had 6 S at 2.78 to 3.00 Å, 6 Cu at 3.16 to 3.25 Å and 1 Na at 3.38 Å. At a charge of 0, it has 6 S at 2.66 to 2.84 Å, 6 Cu at 3.10 to 3.25 Å and 1 Na at 3.55 Å, where Na had 6 S at 2.78 to 3.00 Å, 6 Cu at 3.16 to 3.25 Å and 1 Na at 3.38 Å.", "These energies put the crystal 19 meV per atom above its competing phases of other formulas, which is within the functional's error, so it is taken as level with them, which narrows the chemical potentials' range or fixes them.", "The 4f electrons of Er are held in the core, so any band edge, level or trapping that they would bring is left out. No run was made at a negative charge, since the search stops where PBEsol shows no level of the defect's own for more electrons, so such a state isn't ruled out. Not every starting structure settled in the search for a distortion that traps an electron at a charge of +2, so a lower state at a charge of +1 may have been missed.", "These further numbers aren't settled. With a calculated band mass of 0.39 free-electron masses, a hydrogen-like model would bind the electron at a charge of +1 by roughly 0.11 eV.", "At a charge of +2, but for the move of the valence-band top to HSE06's, holes are bound hardly more deeply than in the perfect crystal, if at all, and may lie on the host. So that charge isn't counted. Whether a charge more positive than 0 is stable isn't known, since that turns on an energy that this method can't give.", "These numbers aren't settled, and are only for information. With the Fermi level at the valence-band top, the formation energy came out at 0.99 eV at a charge of +2. Counted from the valence-band top, the runs put the level (+2/0) at 0.48 eV. In mid-gap the formation energy came out at 1.77 eV."]}, "run_times": {"this_property": ["Our DFT code, r²SCAN single point (18 atoms, 36 k-points): 15 s on 4 vCPUs (AMD EPYC).", "Our DFT code, HSE06 single point, 2 runs (18 atoms, 60 k-points): 3.0 to 3.8 min each on 16 vCPUs (AMD EPYC).", "Our DFT code, HSE06 single point with band energies (18 atoms, 60 k-points, bands at 5 k-points): 6.9 min on 16 vCPUs (AMD EPYC).", "Our DFT code, r²SCAN single point with band energies (18 atoms, 60 k-points, bands at 4 k-points): 18 s on 4 vCPUs (AMD EPYC).", "Our DFT code, r²SCAN DFPT permittivity and Born charges with their ground state (18 atoms, 36 k-points): 5.8 min on 16 vCPUs (AMD EPYC).", "Our DFT code, r²SCAN DFPT Γ-point phonons with their ground state (18 atoms, 36 k-points): 30 min on 16 vCPUs (AMD EPYC).", "pydefect, finite-size charge corrections, 7 runs: 2 to 3 s each on 4 vCPUs (AMD EPYC), summing to 15 s.", "Its runs, timed or not, include those on the perfect crystal, and any on an element, but not those behind its hull of competing phases."]}}